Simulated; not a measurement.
{"formula": "Sr5SeS4", "space_group": "C2/m", "property": "point defect", "of": {"defect": "S vacancy", "site": ["S", "4i", 0.4008, 0, 0.0996]}, "method": {"name": "DD-RSH-CAM supercell at one k-point, with the atoms held where r²SCAN+rVV10 left them after a search in PBEsol, and corrected for its size", "program": "VASP 6.6.1, with our DFT code for the band gap and the permittivities, and pydefect 0.10.1 for the correction", "known_error": "Seven anion vacancies' levels were 0.2 eV from measured ones on average."}, "notes": ["The remaining notes are on the crystal's structure and ground state.", "The gap in r²SCAN+rVV10 is typically 20 to 30% too narrow, by our tests."], "caution": "Some of these results are doubtful; see the notes after them.", "structure": {"cell": {"a": 14.216, "b": 4.285, "c": 10.502, "beta": 119.5}, "sites": [["Sr", "2a", 0, 0, 0], ["Sr", "4i", 0.2019, 0, 0.8045], ["Sr", "4i", 0.3969, 0, 0.6034], ["Se", "2c", 0, 0, 0.5], ["S", "4i", 0.2007, 0, 0.2981], ["S", "4i", 0.4008, 0, 0.0996]], "relaxed_in": "r²SCAN+rVV10", "starting_structure": "a calculated one from the Alexandria database"}, "values": {"host_band_gap_eV": 4.07, "stable_charges": [2, 1, 0], "further_charges_may_be_stable": true, "transition_levels": [{"charges": "+2/+1", "above_valence_band_eV": 2.09, "below_conduction_band_eV": 1.98}, {"charges": "+1/0", "above_valence_band_eV": 3.24, "below_conduction_band_eV": 0.83}]}, "ground_state": {"method": "r²SCAN+rVV10", "program": "our DFT code", "energy_above_hull_meV_per_atom": 5, "magnetic_order": "none"}, "notes_on_the_results": {"notes": ["Charges from +2 to 0 were calculated, in a supercell of 50 atoms whose images lie 10.5 Å apart. There, at one mean-value k-point, away from Γ, VASP relaxed seven defect structures with PBEsol, and then, with r²SCAN+rVV10, the best at each charge that the defect held. A relaxation stops, often at its first step in the second functional, once it is predicted to gain under 4 meV more in the first or 8 meV in the second, and that gain is counted. One that runs out of steps may have up to 50 meV left. The size correction (after Kumagai and Oba) uses a static permittivity of 10.3. Of two sites it is on the one that is lowest at a charge of +2, by 0.02 eV in PBEsol. Its other charges were started only there, and on another site its levels may differ.", "VASP then ran DD-RSH-CAM on three of the defect's structures and on the perfect cell, with the atoms held. Those are the states that were stable in r²SCAN or might become so, and the hybrid hasn't tested any other charge. The valence-band top is the perfect cell's highest level, moved by r²SCAN's step from its k-point to the true top, and the gap of 4.1 eV is DD-RSH-CAM's by our DFT code. DD-RSH-CAM's share of exact exchange falls from 100% at short range to 23% at long range, which is the inverse of the crystal's electronic permittivity, and is half way between at 0.4 Å.", "As the Fermi level rises through the gap, the defect's charge goes from +2 to +1, then 0. (+2/+1) lies 2.09 eV above the valence-band top and 1.98 eV below the conduction-band bottom. (+1/0) lies 3.24 eV above the valence-band top and 0.83 eV below the conduction-band bottom. No negative state was found to be stable in the gap.", "Counting from the valence-band top, the study from r²SCAN+rVV10's energies, in HSE06's gap of 3.3 eV, has (+2/+1) at 1.48 eV; (+1/0) at 2.76 eV. That puts (+2/+1) 1.81 eV and (+1/0) 0.53 eV below HSE06's conduction-band bottom.", "At a charge of +2, its 6 nearest Sr (at first 3.00 to 3.03 Å away) move about 0.2 Å outwards. At a charge of +1, with one unpaired electron and 65% of the atoms' spin on six Sr, its 6 nearest Sr (at first 3.00 to 3.03 Å away) move about 0.1 Å outwards. At a charge of 0, its 6 nearest Sr (at first 3.00 to 3.03 Å away) move by under 0.05 Å on average.", "No run was made at a negative charge, since the search stops where PBEsol shows no level of the defect's own for more electrons, so such a state isn't ruled out."]}, "run_times": {"this_property": ["Our DFT code, r²SCAN DFPT permittivity and Born charges with their ground state (10 atoms, 36 k-points, further k-points of its own for the field's response): 18 s on 16 vCPUs (AMD EPYC).", "Our DFT code, RPA@r²SCAN dielectric matrix at one q-point with its ground state (10 atoms, 3 k-points, 1,161 empty bands, 150 eV screening cutoff): 21 s on 16 vCPUs (Intel Xeon).", "Our DFT code, DD-RSH-CAM single point (10 atoms, 36 k-points): 36 s on 16 vCPUs (AMD EPYC).", "Our DFT code, DD-RSH-CAM's screened stand-in single point with band energies (10 atoms, 36 k-points, bands at 1 k-point): 63 s on 16 vCPUs (AMD EPYC).", "Our DFT code, r²SCAN single point, 2 runs (10 atoms): 6 s (36 k-points) and 16 s (144 k-points) on 4 vCPUs (AMD EPYC).", "Our DFT code, r²SCAN single point with band energies (10 atoms, 36 k-points, bands at 86 k-points): 8 s on 16 vCPUs (AMD EPYC).", "Our DFT code, r²SCAN single point with band energies (10 atoms, 36 k-points, bands at 33 k-points): 13 s on 4 vCPUs (AMD EPYC).", "Our DFT code, HSE06 single point with band energies (10 atoms, 36 k-points, bands at 1 k-point): 43 s on 16 vCPUs (Intel Xeon).", "Our DFT code, r²SCAN single point with band energies (10 atoms, 81 k-points, bands at 4 k-points): 12 s on 4 vCPUs (Intel Xeon).", "Our DFT code, r²SCAN DFPT Γ-point phonons, permittivity and Born charges with their ground state (10 atoms, 36 k-points, further k-points of its own for the field's response): 22 s on 16 vCPUs (Intel Xeon).", "pydefect, finite-size charge corrections, 9 runs: 2 to 3 s each on 4 vCPUs (AMD EPYC), summing to 25 s.", "Its runs, timed or not, include those on the perfect crystal, and the semilocal search for the defect's structures."]}}